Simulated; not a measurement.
{"reaction": "SeHCl → Se + HCl", "what": "Reductive elimination of H–Cl from chlorohydridoselenium, in the gas", "about": "Each species is calculated as one uncharged molecule in vacuum, in its lowest form found, whatever its form in a real solid, liquid or vapour. Molecules are chosen to fill series, and some have never been made.", "series": ["Reductive elimination of H–Cl from MHCl, in the gas", "Reductive elimination of H–X from SeHX, in the gas"], "method": {"program": "The DFT code, in Gaussian basis sets, with all electrons and scalar relativity (X2C).", "structures": "Shapes, conformers and spins were searched with the learned potential OrbMol-v2. The lowest few of each spin were then relaxed in PBE0-D3(BJ), which also gave the harmonic vibrations. That used x2c-TZVPPall on C and H, and the energies' basis on other atoms.", "energies": "Single points on those structures, each with a search for lower electronic states, in x2c-TZVPPall (quadruple zeta from K on) with added diffuse functions, and with no counterpoise correction. Open shells are unrestricted, and so is a singlet where that lowers it. Each species has the spin that is lowest in ωB97M-V, which is the main method. ωB97M(2) is a double hybrid.", "CCSD(T)": "On restricted Hartree–Fock orbitals, in x2c-TZVPPall, plus MP2's change on going to x2c-QZVPPall with added diffuse functions. Hf to Hg instead have cc-pwCVTZ-PP and cc-pwCVQZ-PP, with core potentials. The valence is correlated, with any shells just under it, and the rest is frozen. It isn't extrapolated to a complete basis.", "thermal_terms": "An ideal gas at 1 bar, of rigid rotors with PBE0-D3(BJ)'s unscaled harmonic vibrations. The entropy of modes under about 100 cm⁻¹ is damped by Grimme's formula. Only one conformer counts, so entropies and free energies of floppy molecules are rough. All the methods share these terms, and the spin–orbit shift.", "charges_and_bond_orders": "Intrinsic charges and spin populations come from the DFT code's own form of intrinsic atomic orbitals, and bond orders are Wiberg–Mayer indices in similar orbitals.", "spin_orbit_coupling": "Only degenerate radicals' first-order lowering is counted, from their PBE0 orbitals, or for a free atom from the DFT code's built-in PBE atom."}, "check_against_measurements": "This reaction counts as unchecked, as the check had too few cases like it. On 16 measured enthalpies of reductive elimination (of H2, CH4, SiH4 or a halogen, mostly from groups 13 and 14), ωB97M-V is off by a mean of 11 kJ/mol (3.7%), and passes the marks that were set beforehand.", "check_of_the_search": "Of 139 random reactions that were searched again, with 2.5 times the effort and other random starts, 0 of 263 species and 2 of 32 saddles came out over 4 kJ/mol lower. The largest fall in a barrier was 41 kJ/mol (13%). The reaction enthalpies moved by a mean of 0.1 kJ/mol (0.04%). That leaves out 1 whose repeat hadn't ended.", "products_less_reactants": {"enthalpy_at_298_K_kJ_per_mol": {"ωB97M-V": 128.0, "PBE0-D3(BJ)": 140.6, "r²SCAN-D4": 140.1, "ωB97M(2)": 132.0, "CCSD(T)": 123.3}, "agreement": "The 5 values agree on its sign. They span 17 kJ/mol, or 14% of ωB97M-V's.", "its_parts_kJ_per_mol": {"ωB97M-V electronic energy": 139.9, "spin–orbit shift": -12.1, "PBE0-D3(BJ) zero-point energy": -3.9, "heating to 298 K": 4.0}, "PBE0-D3(BJ)_entropy_at_298_K_J_per_mol_K": 100, "ωB97M-V_Gibbs_energy_at_1_bar_kJ_per_mol": {"298 K": 98, "500 K": 78, "700 K": 57}, "D3(BJ)_dispersion's_part_of_PBE0's_value_kJ_per_mol": 3.8}, "barrier": {"path": "One step, in the reactant's spin, in which a hydrogen moves from the centre to the ligand, which leaves. No other mechanism was searched, and one may be faster. No saddle in the product's spin was searched, nor the crossing to it, so the real rate may be higher or lower by powers of ten.", "search": "It's the lowest found in 16 tries with the learned potential OrbMol-v2, refined in ωB97M-V. It was followed downhill to both sides in ωB97M-V too.", "check_against_measurements": "This reaction counts as unchecked, as the check had too few cases like it. A check on 9 measured activation energies (of β-hydride elimination from alkyls of B, Al and Ga, and of the decay of SiH4, Si2H6 and GeH4) missed its marks, as only 5 gave a saddle in PBE0. With ωB97M-V added for such saddles, 9 of the same cases give one, and ωB97M-V is off by a mean of 10 kJ/mol (6.3%), and most on Si2H6, whose saddle lies under its products. Its changes between like molecules are 83% off, and too few are clear for a verdict.", "notes": ["PBE0-D3(BJ) gave no saddle here that could be followed down to both sides, so for this barrier the structures and vibrations of the saddle and the reactants are ωB97M-V's.", "The saddle is a singlet, and leads to products of that spin or to their complex. Reaching the triplet product needs a change of spin, and a saddle in that spin may lie lower."], "from_the_separate_reactants_to_the_saddle_without_tunnelling": {"enthalpy_at_298_K_kJ_per_mol": {"ωB97M-V": 194.7, "PBE0-D3(BJ)": 195.8, "r²SCAN-D4": 193.4, "ωB97M(2)": 196.5, "CCSD(T)": 194.9}, "agreement": "The 5 values agree on its sign. They span 3 kJ/mol, or 2% of ωB97M-V's.", "its_parts_kJ_per_mol": {"ωB97M-V electronic energy": 201.1, "spin–orbit shift": 0.0, "ωB97M-V zero-point energy": -6.7, "heating to 298 K": 0.3}, "ωB97M-V_entropy_at_298_K_J_per_mol_K": 2, "ωB97M-V_Gibbs_energy_at_1_bar_kJ_per_mol": {"298 K": 194, "500 K": 194, "700 K": 194}, "D3(BJ)_dispersion's_part_of_PBE0's_value_kJ_per_mol": -0.1}, "saddle_in_ωB97M-V_with_PBE0's_charges_and_orders": {"imaginary_wavenumber_cm⁻¹": 640, "breaking": [{"bond": "Se–H", "length_Å": 2.005, "order": 0.21}, {"bond": "Se–Cl", "length_Å": 2.394, "order": 0.69}], "forming": [{"bond": "Cl–H", "length_Å": 1.348, "order": 0.72}], "moving_hydrogen's_intrinsic_charge_e": 0.26, "centre's_intrinsic_charge_e": -0.24, "atoms_Å": "Se 0.000 0.000 0.000; H 0.504 -1.016 1.653; Cl 1.570 -1.511 0.992"}}, "rates": {"method": "Transition-state theory for this one path, with no tunnelling or recrossing. It's capped where the step or its reverse would outrun the collisions of hard spheres 5 Å across. No saddle in the product's spin was searched, nor the crossing to it, so the real rate may be higher or lower by powers of ten. It's the forward rate alone, in the high-pressure limit, so a small molecule at a reactor's pressure can be far slower, and a surface far faster. The rates aren't checked against measurements, and an error of 10 kJ/mol changes one 8-fold at 300 °C. The methods share their entropies, whose error can be tenfold too, and isn't in the spread.", "200 °C": {"log10_of_the_rate_per_s": {"ωB97M-V": -8.4, "PBE0-D3(BJ)": -8.5, "r²SCAN-D4": -8.3, "ωB97M(2)": -8.6, "CCSD(T)": -8.4}, "spread_across_methods_in_powers_of_ten": 0.3, "in_ωB97M-V": {"set_by": "the saddle", "ΔH_kJ_per_mol": 194, "log10_of_the_prefactor_of_exp(−ΔH/RT)_per_s": 13.0}}, "300 °C": {"log10_of_the_rate_per_s": {"ωB97M-V": -4.6, "PBE0-D3(BJ)": -4.7, "r²SCAN-D4": -4.5, "ωB97M(2)": -4.8, "CCSD(T)": -4.6}, "spread_across_methods_in_powers_of_ten": 0.3, "in_ωB97M-V": {"set_by": "the saddle", "ΔH_kJ_per_mol": 194, "log10_of_the_prefactor_of_exp(−ΔH/RT)_per_s": 13.0}}, "400 °C": {"log10_of_the_rate_per_s": {"ωB97M-V": -1.9, "PBE0-D3(BJ)": -2.0, "r²SCAN-D4": -1.8, "ωB97M(2)": -2.1, "CCSD(T)": -1.9}, "spread_across_methods_in_powers_of_ten": 0.2, "in_ωB97M-V": {"set_by": "the saddle", "ΔH_kJ_per_mol": 193, "log10_of_the_prefactor_of_exp(−ΔH/RT)_per_s": 13.1}}}, "species": [{"species": "SeHCl", "name": "chlorohydridoselenium", "formula": "HClSe", "spin": "singlet", "starts_relaxed": {"by the learned potential": 8, "by DFT, until clearly higher": 3}, "in_PBE0-D3(BJ)": {"bonds_to_the_centre": [{"ligand": "H", "count": 1, "distances_Å": {"Se–H": 1.469}, "bond_order": 0.97, "relaxed_force_constant_N_per_m": 340, "ligand's_intrinsic_charge_e": 0.09}, {"ligand": "Cl", "count": 1, "distances_Å": {"Se–Cl": 2.159}, "bond_order": 0.96, "relaxed_force_constant_N_per_m": 267, "ligand's_intrinsic_charge_e": -0.21}], "angles_degrees": {"Cl–Se–H": [95]}, "centre's_charge_e": {"intrinsic": 0.12, "Bader": 0.42}, "dipole_moment_D": 1.41, "highest_filled_level_eV": -7.05, "orbital_gap_eV": 4.67, "zero_point_energy_kJ_per_mol": 21.8, "entropy_at_298_K_J_per_mol_K": 264, "strongest_harmonic_infrared_bands_[cm⁻¹,km/mol]": [[430, 15], [796, 1], [2413, 6]], "atoms_Å": "Se 0.000 0.000 0.000; H -0.341 -0.297 1.398; Cl 1.778 -1.224 -0.008"}}, {"species": "Se", "name": "selenium atom", "formula": "Se", "spin": "triplet", "⟨S²⟩_in_ωB97M-V": 2.003, "spins_tried": ["singlet", "triplet"], "electronic_energies_of_other_low_spins_over_this_one_kJ_per_mol": {"broken-symmetry singlet (a mixture of spins, with ⟨S²⟩ = 1.01 in ωB97M-V)": {"ωB97M-V": 37.3, "PBE0-D3(BJ)": 37.9, "r²SCAN-D4": 34.9, "ωB97M(2)": 42.4}}, "in_PBE0-D3(BJ)": {"centre's_intrinsic_spin_population": 2.0, "dipole_moment_D": 0.0, "highest_filled_level_eV": -6.86, "orbital_gap_eV": 2.66, "zero_point_energy_kJ_per_mol": 0.0, "entropy_at_298_K_J_per_mol_K": 177, "atoms_Å": "Se 0.000 0.000 0.000"}}, {"species": "HCl", "name": "hydrogen chloride", "formula": "HCl", "smiles": "Cl", "spin": "singlet"}], "run_times": ["search over shapes, conformers and spins, with the learned potential OrbMol-v2, 2 runs (2 to 3 atoms): 8 to 9 s each on 4 vCPUs (AMD EPYC).", "PBE0-D3(BJ) relaxations and vibrations, in the DFT code, 3 runs (1 to 3 atoms): 4 to 46 s each on 4 vCPUs (AMD EPYC).", "single points in four functionals, with PBE0's charges and bond orders, in the DFT code, 6 runs (1 to 3 atoms): 8 to 36 s each on 4 vCPUs (AMD EPYC).", "CCSD(T) in a triple-zeta basis, and MP2 in a quadruple-zeta one, in the DFT code, 5 runs (1 to 3 atoms): 3 to 11 s each on 4 vCPUs (AMD EPYC).", "search for the saddle point, with the learned potential OrbMol-v2 (3 atoms): 27 s on 4 vCPUs (AMD EPYC).", "PBE0-D3(BJ) saddle search and vibrations, in the DFT code (3 atoms): 197 s on 4 vCPUs (AMD EPYC).", "ωB97M-V saddle search, relaxations and vibrations, in the DFT code (3 atoms): 163 s on 4 vCPUs (AMD EPYC)."]}